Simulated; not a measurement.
{"formula": "DySe", "space_group": "Fm-3m", "property": "Bader charges", "method": {"name": "r²SCAN, with Bader's analysis of the density", "program": "our DFT code", "known_error": "In our tests on ten compounds of lanthanides with 4f in the core, our DFT code's charge on the lanthanide was 0.03 to 0.08 e higher than VASP's, and no other element's differed by more."}, "notes": ["A Bader charge is not an oxidation state: in a salt it's usually smaller, and in an alloy it also counts how the atoms share the space.", "Our own script averages the atoms' charges, and gives any maximum of the density on a bond between two like atoms of a non-metal or metalloid to those atoms.", "Electrons between the atoms, as in an electride, count as an atom's unless the density has a maximum there.", "The remaining notes are on the crystal's structure and ground state.", "Dy is calculated as trivalent, with its 4f electrons held in the core, so their moment and levels are left out. Its PAW file is pslibrary's, regenerated with an added f projector that was set by agreement with VASP."], "caution": "The crystal's structure or ground state is in some doubt; see the notes after the results.", "structure": {"cell": {"a": 5.732}, "sites": [["Dy", "4a", 0, 0, 0], ["Se", "4b", 0.5, 0.5, 0.5]], "relaxed_in": "r²SCAN", "starting_structure": "a calculated one from the Materials Project"}, "values": {"mean_charges_e": {"Dy": 1.6, "Se": -1.6}, "mean_basin_volumes_Å3": {"Dy": 17.2, "Se": 29.9}}, "ground_state": {"method": "r²SCAN", "program": "our DFT code", "energy_above_hull_meV_per_atom": 0, "magnetic_order_without_4f_moments": "none"}, "notes_on_the_results": {"notes": ["The remaining notes are on the crystal's structure and ground state.", "Learned potentials relaxed some other structures of this formula and put them higher, and DFT didn't calculate them, so one may still be lower."]}, "run_times": {"this_property": ["Our DFT code, r²SCAN single point with Bader charges (2 atoms, 16×16×16 k-mesh): 5 s on 4 vCPUs (AMD EPYC)."]}}